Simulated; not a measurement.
{"formula": "Mn4FeCo10Si5", "space_group": "R-3m", "property": "relaxed structure and formation energy", "method": {"name": "r²SCAN", "program": "dft", "known_error": "On magnetic metals in our tests, it missed measured formation enthalpies by 0.08 eV per atom and volumes by 2% on average. Its competing phases and elements may have used any of our builds. Put on one zero, their energies agreed within 0.13 meV per atom in nine of ten, but about one magnetic run in fifty ended in another state."}, "notes": ["A learned potential took the relaxation's first steps, and DFT finished it. No distortion of lower symmetry was looked for, except any that an order of spins or orbitals brings, so the crystal may be unstable against one.", "The hull is built from a list of measured and predicted phases of these elements, in the same method. Most of those were relaxed by a learned potential and then loosely by DFT, which in a few left the potential's cell as it was.", "In our tests the cohesive energies of 22 transition metals missed by 0.4 eV per atom on average, and a compound carries its elements' errors in proportion.", "The states at the Fermi level are averaged over about 0.1 eV.", "A label such as Mn1 counts that element's sites, in the structure's order.", "Our list of phases has no other structure of this formula, so none was compared.", "r²SCAN puts the magnetic metals Cr, Fe and Co too low in energy beside many of their compounds, so one that has been made can seem unstable, most of all where that element is among its competing phases. In our tests, the formation energies of CoSb, Co₂P, Zr₂Co, HfCo₂, FeGe, FeSi and Cr₃Si lay about 0.1 to 0.2 eV per atom above measured ones, but those of Pt's alloys with Cr or Fe (CrPt₃, FePt, FePt₃ and Fe₃Pt) lay about as far below.", "r²SCAN can give a metal moments that are too large, or that the real one lacks, and can choose the wrong order."], "values": {"formation_energy_eV_per_atom": -0.484, "energy_above_hull_meV_per_atom": 0, "cohesive_energy_eV_per_atom": 4.89, "band_gap_eV": 0.0, "states_at_fermi_level_per_eV_per_atom": 0.24, "unenhanced_sommerfeld_coefficient_mJ_per_K2_per_mol_of_atoms": 0.56, "density_g_per_cm3": 7.66, "volume_Å3_per_atom": 10.9, "magnetic_order": "ferromagnetic", "kind_of_order_is_decided_in_this_method": true, "net_moment_μB_per_formula_unit": 26.0, "dimensions_of_bonding": 3, "is_polar": false, "nearest_neighbours_Å": {"Fe–Co": 2.38, "Co–Si": 2.39, "Mn–Co": 2.42}, "neighbours": {"Mn1 and Mn2": "8 Co at 2.42 to 2.45 Å and 6 Si at 2.77 to 2.80 Å", "Fe": "8 Co (2 at 2.38 and 6 at 2.41 Å) and 6 Si at 2.81 Å", "Co1": "1 Fe at 2.38 Å, 4 Si (3 at 2.40 and 1 at 2.46 Å), 3 Mn at 2.43 Å and 6 Co (3 at 2.79 and 3 at 2.81 Å)", "Co2, Co3 and Co5": "4 Si at 2.39 to 2.42 Å, 4 Mn at 2.42 Å and 6 Co at 2.79 to 2.81 Å", "Co4": "3 Fe at 2.41 Å, 4 Si (1 at 2.42 and 3 at 2.44 Å), 1 Mn at 2.45 Å and 6 Co (3 at 2.76 and 3 at 2.79 Å)", "Si1 and Si2": "8 Co at 2.42 to 2.46 Å and 6 Mn at 2.79 to 2.80 Å", "Si3": "8 Co at 2.39 to 2.44 Å, 3 Mn at 2.77 Å and 3 Fe at 2.81 Å"}, "shortest_distances_of_other_pairs_Å": {"Si–Si": 3.93, "Mn–Mn": 3.95, "Mn–Fe": 3.95, "Fe–Fe": 3.95}, "lowest_mixture_of_other_formulas": [{"formula": "Co2MnSi", "space_group": "Fm-3m", "share_of_atoms": 0.6, "formation_energy_eV_per_atom": -0.49, "structure_is_from": "the Materials Project"}, {"formula": "MnFeCo4Si2", "space_group": "P4/mmm", "share_of_atoms": 0.4, "formation_energy_eV_per_atom": -0.471, "structure_is_from": "our own calculations"}], "energy_above_that_mixture_meV_per_atom": -1}, "structure": {"cell": {"a": 3.951, "c": 48.388}, "sites": [["Mn", "6c", 0, 0, 0.2], ["Mn", "6c", 0, 0, 0.4], ["Fe", "3a", 0, 0, 0], ["Co", "6c", 0, 0, 0.0493], ["Co", "6c", 0, 0, 0.15], ["Co", "6c", 0, 0, 0.25], ["Co", "6c", 0, 0, 0.3493], ["Co", "6c", 0, 0, 0.45], ["Si", "3b", 0, 0, 0.5], ["Si", "6c", 0, 0, 0.1001], ["Si", "6c", 0, 0, 0.2993]], "relaxed_in": "r²SCAN", "before_relaxation": {"source": "a guess, made by putting other elements into another crystal's structure, and relaxing or resizing it with learned potentials", "space_group": "R-3m", "cell": {"a": 3.951, "c": 48.397}, "sites": [["Mn", "6c", 0, 0, 0.1999], ["Mn", "6c", 0, 0, 0.4001], ["Fe", "3a", 0, 0, 0], ["Co", "6c", 0, 0, 0.0494], ["Co", "6c", 0, 0, 0.15], ["Co", "6c", 0, 0, 0.25], ["Co", "6c", 0, 0, 0.3493], ["Co", "6c", 0, 0, 0.45], ["Si", "3b", 0, 0, 0.5], ["Si", "6c", 0, 0, 0.1002], ["Si", "6c", 0, 0, 0.2993]]}}, "notes_on_the_results": {"notes": ["The formation energy is relative to antiferromagnetic δ-Mn (lower in r²SCAN than its usual form), ferromagnetic bcc Fe, ferromagnetic fcc Co (lower in r²SCAN than its usual form) and diamond Si.", "The relaxed crystal is itself among the listed phases, one built by analogy with a form of CrMn₄Co₁₀Si₅."]}, "run_times": {"relaxation_and_ground_state": ["The learned potential PET-OMat, first guess at the structure, which DFT may not use (20 atoms): 10 s on 4 vCPUs (AMD EPYC).", "r²SCAN single point (20 atoms, 49 k-points, spin-polarised): 19 s on 4 vCPUs (AMD EPYC).", "r²SCAN single point, 55 runs (spin-polarised): from 12 s (20 atoms, 200 k-points, light settings) to 2.2 min (80 atoms, 100 k-points, light settings) on 16 vCPUs, summing to 25 min.", "r²SCAN relaxation, 4 runs (spin-polarised): from 20 s (20 atoms, 200 k-points, 5 steps) to 2.1 min (40 atoms, 100 k-points, 7 steps) on 16 vCPUs (AMD EPYC), summing to 4.1 min.", "r²SCAN single point with band energies, 3 runs (20 atoms, 1,323 k-points, spin-polarised): from 54 s (bands at 11 k-points) to 83 s (bands at 148 k-points) on 16 vCPUs (AMD EPYC), summing to 3.2 min.", "Together these used 8.6 vCPU-hours."]}}